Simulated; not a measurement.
{"formula": "Na2PuTiSe4", "space_group": "P2/m", "property": "magnetic ground state among collinear orders", "method": {"name": "r²SCAN", "program": "dft", "known_error": "On compounds of Ce, Yb and the actinides in our tests, it told rightly whether a magnet has a net moment or is an antiferromagnet in 29 of 41, and gave moments to 30 of 43 that have no magnetic order."}, "notes": ["The moments are spins alone, and a site's is that within a sphere whose radius is about 0.4 of its atom's shortest bond.", "A label such as Se1 counts that element's sites, in the structure's order.", "The values with spin–orbit coupling rest on a further run, with no atom moved and the spins started along c. All the others leave it out. A small change in an actinide's spin doesn't show that the coupling matters little.", "The polarisation is averaged over about 0.1 eV.", "A partly filled 5f shell has several states in r²SCAN, and a calculation can end in one that is up to 0.1 eV per atom above the lowest, with another gap and another ranking of the magnetic orders.", "The moments on plutonium are the spins alone, without the orbital moment, which opposes the spin and is usually as large or larger. The real moments on plutonium, and their order, may be quite different, or they may vanish. With five 5f electrons plutonium's real moment is about 1 μB at most, and with six it is zero, so a larger spin here doesn't mean a larger real moment.", "The ground state's two gaps alone don't show whether spin–orbit coupling has inverted the bands.", "r²SCAN can give a metal moments that are too large, or that the real one lacks, and can choose the wrong order."], "caution": "Some of these results are doubtful; see the notes after them.", "values": {"magnetic_order": "ferromagnetic", "kind_of_order_is_decided_in_this_method": false, "net_moment_μB_per_formula_unit": 6.0, "magnetisation_T": 0.37, "site_moments_μB": {"Pu": 4.66, "Ti": 1.04, "Se1": -0.07, "Se2": -0.07}, "spin_polarisation_at_fermi_level_percent": 100, "whole_band_gap_of_the_insulating_spin_eV": 2.04, "with_spin_orbit": {"sizes_of_spin_moments_μB": {"Pu": 4.43, "Ti": 1.08}, "net_spin_moment_μB_per_formula_unit": 5.84}, "without_it_on_the_same_k_points": {"sizes_of_spin_moments_μB": {"Pu": 4.66, "Ti": 1.04}, "net_spin_moment_μB_per_formula_unit": 6.0}, "list_of_orders": [{"order": "parallel spins", "energy_meV_per_magnetic_atom": 0}, {"order": "spins opposed in none of the Pu–Ti pairs at 3.97 Å, all at 7.35 Å and all of the Pu–Pu pairs at 7.35 Å", "energy_meV_per_magnetic_atom": 0.6}, {"order": "spins opposed in half of the Pu–Ti pairs at 3.97 Å, half at 7.35 Å and none of the Pu–Pu pairs at 7.35 Å (0.8 μB on Ti)", "energy_meV_per_magnetic_atom": 24}, {"order": "spins opposed in all of the Pu–Ti pairs at 3.97 Å, none at 7.35 Å and all of the Pu–Pu pairs at 7.35 Å (0.8 μB on Ti)", "energy_meV_per_magnetic_atom": 38}, {"order": "Pu opposed to Ti (spins opposed in all of the Pu–Ti pairs at 3.97 Å, all at 7.35 Å and none of the Pu–Pu pairs at 7.35 Å) (0.8 μB on Ti)", "energy_meV_per_magnetic_atom": 39}]}, "structure": {"cell": {"a": 6.856, "b": 4.003, "c": 7.349, "beta": 108.26}, "sites": [["Na", "1a", 0, 0, 0], ["Na", "1e", 0.5, 0.5, 0], ["Pu", "1f", 0, 0.5, 0.5], ["Ti", "1g", 0.5, 0, 0.5], ["Se", "2m", 0.261, 0, 0.7322], ["Se", "2n", 0.2794, 0.5, 0.2827]], "relaxed_in": "r²SCAN", "starting_structure": "a calculated one from the Alexandria database"}, "ground_state": {"method": "r²SCAN", "program": "dft", "energy_above_hull_meV_per_atom": 40}, "notes_on_the_results": {"notes": ["By their coarse meshes of k-points, the list's energies can be several meV off.", "The magnetic order is undecided, since the lowest states are too close to rank with confidence. One of them has opposed spins and no net moment, and the values are for another.", "This is the lowest state found from 13 collinear starts. The list's distances and energies, per Pu or Ti atom, are from rougher runs with fewer k-points, on the structure relaxed from parallel spins. The gap depends on the order: in r²SCAN and on the same k-points, another state, with opposed spins and no net moment, has a gap of 0.36 eV. The list leaves out further states, from +25 up.", "It is a half-metal, with its gap in the minority spin. r²SCAN puts the filled 5f levels of plutonium too high and the empty ones too low, which can close a gap, and then makes its magnetic order and spin polarisation unreliable.", "The ground state's bands, in r²SCAN, touch or overlap only slightly, and that functional can close a real gap."]}}